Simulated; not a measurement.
{"formula": "IrSn4", "space_group": "I4_1/acd", "property": "pair of antisites", "of": {"defect": "Ir and Sn on each other's sites", "charge": 0}, "method": {"name": "r²SCAN supercell, relaxed in a fixed cell", "program": "dft", "known_error": "It wasn't checked against measurement; in our tests larger cells changed it by up to 0.52 eV, and may change it by more where the two atoms aren't neighbours or leave their sites."}, "notes": ["Two nearby atoms of unlike elements, from among Ir and Sn, were exchanged in a supercell of 80 atoms that repeats every 12.4 Å, and all atoms were relaxed in the fixed cell.", "The values leave out spin–orbit coupling.", "The remaining notes are on the crystal's structure and ground state.", "A real form can lie above another if it is made at high pressure or temperature. DFT can also misrank two forms, as r²SCAN puts rutile above anatase, and hcp Co above bcc.", "r²SCAN puts grey tin, the reference for Sn, about 0.1 eV per atom too far below white tin, the metal (against the real difference in Mehl et al., arXiv:2010.07168). So a metal's formation energy can be about 0.1 eV too high for each Sn atom, as our fit to measured intermetallics also finds, with a wide scatter. That changes its energy above the hull only where elemental Sn is a competing phase."], "caution": "The crystal's structure or ground state is in some doubt; see the notes after the results.", "values": {"energy_to_exchange_two_nearby_atoms_eV": 2.64}, "structure": {"origin_choice": 2, "cell": {"a": 6.331, "c": 23.149}, "sites": [["Ir", "8b", 0, 0.25, 0.125], ["Sn", "32g", 0.1767, 0.0743, 0.4386]], "relaxed_in": "r²SCAN", "starting_structure": "a measured one from the Crystallography Open Database"}, "ground_state": {"method": "r²SCAN", "program": "dft", "energy_above_hull_meV_per_atom": 29, "magnetic_order": "none"}, "notes_on_the_results": {"notes": ["The pair is Ir–Sn (2.76 Å), whose exchange takes 2.64 eV.", "The mean distance to the atoms that were nearest to each site goes from 2.76 to 2.98 Å with Sn on Ir's site (1 Ir and 7 Sn, which end at 2.65 to 3.16 Å) and from 2.84 to 2.78 Å with Ir on Sn's site (2 Sn and 1 Ir, which end at 2.65 to 2.96 Å). Those atoms are each site's nearest before the swap, and needn't be so afterwards. The distances that shorten by 0.4 Å or more, to under 3.6 Å, are 2 Ir–Sn from 3.30 to 2.64 Å, 2 Ir–Sn from 3.26 to 2.81 Å and 1 Sn–Sn from 3.30 to 2.89 Å. In all, 1 Ir and 1 Sn move by 1.0 to 1.2 Å.", "The final run's finer k-points lowered the swap's energy by 0.08 eV, which is included. A learned potential (PET-OMat) gave DFT its first guess. It also pushed the atoms around this pair to look for other minima, and the lowest that it reached in that way led DFT to the same energy as another starting structure.", "The remaining notes are on the crystal's structure and ground state.", "Another structure of this formula, one built by analogy with a form of RhSn₄, in space group P3_121, lies 16 meV per atom below the crystal."]}, "run_times": {"this_property": ["The learned potential PET-OMat, relaxations of a supercell with an antisite pair (80 atoms, 1 defect position): 99 s on 16 vCPUs (AMD EPYC).", "r²SCAN relaxation in a fixed cell, 3 runs (80 atoms, 12 k-points): from 2.1 min (6 steps) to 4.6 min (11 steps) on 16 vCPUs (AMD EPYC), summing to 9.5 min.", "r²SCAN single point, 6 runs: from 47 s (20 atoms, 400 k-points) to 8.6 min (80 atoms, 100 k-points) on 16 vCPUs (AMD EPYC), summing to 20 min.", "r²SCAN single point (20 atoms, 48 k-points): 31 s on 4 vCPUs (AMD EPYC).", "Together these used 8.2 vCPU-hours.", "Its runs, timed or not, include those on the perfect crystal."]}}